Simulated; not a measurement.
{"property": "how strain changes a hop's barrier", "host": "orthorhombic Si2N2O", "formula": "Si2N2O", "defect": "an interstitial Ti", "symbol": "Ti_i", "method": "Plane-wave PAW DFT, in a supercell of 160 sites with one k-point away from Γ, Gaussian smearing of 0.01 eV and no symmetry, at 0 K and without vibrations, dispersion or spin–orbit coupling. The starts are the lowest form and the highest saddle of the lowest path for long-range travel that a search with elastic bands had found in r²SCAN, without strain and with an older build. r²SCAN relaxed the atoms to 0.005 eV/Å without strain, and to 0.01 at each strain of the series. The saddle, to twice those forces, came from a minimum-mode search that tested its curvature and order once but not its ends, and was mostly followed by relaxations across that mode and our own Newton steps along it. HSE06 and PBEsol each moved the atoms again, without strain. Each method has its own lattice and elastic constants, and its cutoff's middle is 570 eV in r²SCAN, 510 eV in HSE06 and 510 eV in PBEsol. Each relaxed cell was searched for lower electronic states, with an open shell's net spin held. A strained one starts from the unstrained structure and magnetic order, so another form may come lower under strain. Dipoles come from the stress less the perfect supercell's, averaged over the defect's own symmetry. Charged formation energies have Kumagai and Oba's correction, with r²SCAN's static permittivity and its slope in the strain. Their dipoles take the band edge's own slope, in place of the program's estimated offset. A barrier is a plain difference of energies.", "known_error": "This kind missed its check against measurements. The main methods missed five measured migration volumes, all small, by 93% of their mean size on average. Only one was in a host with a gap, germanium, where r²SCAN has the right sign but over twice the size. No saddle's anisotropy was checked. A migration volume can depend on the supercell's size, mostly in oxides and Ge. In r²SCAN a larger supercell changed 13 of 77 migration volumes by over 10% and 0.5 Å³, with a median of 19% among those. Ten of them were among the 32 in oxides, and two among the five in Ge.", "definitions": "Strain and stress are positive in tension. The conventional cell's a lies along x and its b in the plane of x and y, and tensors are listed as xx, yy, zz, yz, xz and xy. The elastic dipole is minus the formation energy's slope in the strain, with the atoms' chemical potentials fixed. The relaxation volume is that energy's slope in the pressure, where 1 Å³ is 6.24 meV/GPa. It's the crystal's change of volume at a fixed number of sites. An atom's listed neighbours are only its nearest, and may leave out bonds that are over about a tenth longer. A charged defect's values depend on where its electrons go, and have the Fermi level tied to the valence band's top unless they name the conduction band. Where a strain splits either edge, dipoles and slopes take its mean. The barrier is the saddle's energy over the lowest form's, which needn't lie beside it, and leaves out the defect's formation. The migration dipole is the saddle's less the mean over the lowest form's orientations, and a positive migration volume means that pressure raises the barrier. Under biaxial strain the crystal is a film on the named plane with a free face, and under uniaxial stress a bar along the named direction with free sides, both by linear elasticity.", "notes": ["Another form lay within 0.15 eV of the lowest, and could fall below it under strain.", "This charge needn't be the stable one at a given Fermi level.", "Without strain, one such path runs only along one line, or any equivalent one, and the search found none as low that spreads further.", "All the methods share a supercell and k-point that needn't have the host's symmetry. Where an unpaired electron has nearly equal orbitals to choose from, that can pick one or turn the dipole."], "host_crystal": {"space_group": "Cmc2_1", "a_b_c_Å": {"r²SCAN": [8.885, 5.501, 4.856], "HSE06": [8.887, 5.506, 4.857], "PBEsol": [8.92, 5.517, 4.864]}, "volume_per_atom_Å3": {"r²SCAN": 11.87, "HSE06": 11.88, "PBEsol": 11.97}, "bulk_modulus_GPa": {"r²SCAN": 134, "HSE06": 143, "PBEsol": 123}, "elastic_constants_in_r²SCAN_GPa": {"C11": 322, "C12": 78, "C13": 51, "C22": 245, "C23": 31, "C33": 338, "C44": 144, "C55": 64, "C66": 79}, "band_gap_eV": {"r²SCAN": 5.63, "HSE06": 6.59, "PBEsol": 4.95}, "gap_under_pressure_meV_per_GPa": {"r²SCAN": 66.4, "HSE06": 57.8, "PBEsol": 64.8}}, "lowest_form": {"charge": 2, "net_spin_μB": 2, "structure_in_r²SCAN": {"point_group_within_0.04_Å": "m", "in_words": "One Ti lies between the sites, with 2 O at 2.17 to 2.18 Å, 2 N at 2.35 Å and 4 Si at 2.85 to 2.97 Å. The largest moments, in μB, are 1.70 on Ti.", "nearest_atoms_Å": ["Ti 0.00 0.00 0.00", "O 0.00 -2.13 0.41", "O 0.00 0.93 -1.97", "N 1.86 1.43 -0.17", "N -1.86 1.43 -0.17", "Si 1.62 1.35 -1.91", "Si -1.62 1.35 -1.91", "Si 2.91 0.23 0.58", "Si -2.91 0.24 0.58"]}, "Bader_charges_and_volumes_in_r²SCAN": "Ti +1.53 e and 12.3 Å³; the perfect host's N -2.41 e and 17.5 Å³; the perfect host's O -1.70 e and 17.9 Å³; the perfect host's Si +3.26 e and 3.0 Å³", "elastic_dipole_eV": {"r²SCAN": [-10.4, -3.6, -3.8, -2.4, 0.0, 0.0], "HSE06": [-9.9, -2.7, -3.4, -2.3, 0.0, 0.0], "PBEsol": [-12.2, -5.3, -4.0, -2.2, 0.0, 0.0]}, "relaxation_volume_Å3": {"r²SCAN": -6.5, "HSE06": -5.3, "PBEsol": -8.7}, "relaxation_volume_with_the_Fermi_level_at_the_conduction_band_Å3": {"r²SCAN": 14.7, "HSE06": 13.2, "PBEsol": 12.0}}, "saddle": {"charge": 2, "net_spin_μB": 2, "structure_in_r²SCAN": {"point_group_within_0.04_Å": "1", "in_words": "One Ti lies between the sites, with 2 O at 2.03 to 2.12 Å, 1 N at 2.32 Å, 1 N at 2.52 Å and 2 Si at 2.78 to 2.84 Å. The largest moments, in μB, are 1.71 on Ti.", "nearest_atoms_Å": ["Ti 0.00 0.00 0.00", "O 0.12 -1.64 1.19", "O 0.14 1.69 -1.28", "N -2.18 -0.56 0.58", "N 2.40 -0.53 0.58", "Si -1.49 2.08 -1.09", "Si -1.51 -1.94 1.43"]}, "Bader_charges_and_volumes_in_r²SCAN": "Ti +1.53 e and 13.3 Å³", "elastic_dipole_eV": {"r²SCAN": [-7.4, 6.0, 0.1, -3.5, -0.1, 1.0], "HSE06": [-7.1, 6.7, 0.3, -3.3, -0.1, 1.0], "PBEsol": [-8.9, 4.4, -0.4, -2.6, -0.1, 0.8]}, "relaxation_volume_Å3": {"r²SCAN": 0.7, "HSE06": 1.2, "PBEsol": -0.8}, "relaxation_volume_with_the_Fermi_level_at_the_conduction_band_Å3": {"r²SCAN": 22.0, "HSE06": 19.7, "PBEsol": 19.9}}, "hop": {"largest_moves_between_its_ends": "Ti by (0.0, -1.2, -2.4) Å", "barrier_eV": {"r²SCAN": 0.9, "HSE06": 0.86, "PBEsol": 0.92}, "migration_dipole_eV": {"r²SCAN": [3.0, 9.6, 3.9, -3.5, -0.1, 1.0], "HSE06": [2.8, 9.4, 3.7, -3.3, -0.1, 1.0], "PBEsol": [3.3, 9.7, 3.6, -2.6, -0.1, 0.8]}, "migration_volume_Å3": {"r²SCAN": 7.3, "HSE06": 6.5, "PBEsol": 7.9}, "slopes_of_the_barrier": {"meV_per_%_of_biaxial_strain": {"(0 0 1)": {"r²SCAN": -116, "HSE06": -111, "PBEsol": -121}}, "meV_per_%_of_strain_under_uniaxial_stress": {"[1 0 0]": {"r²SCAN": 4, "HSE06": 8, "PBEsol": 0}}}, "classical_rates_with_an_assumed_prefactor_of_1e13_per_s": {"at_400_°C": {"log10_of_hops_per_s": {"r²SCAN": 6.3, "HSE06": 6.5, "PBEsol": 6.1}, "factor_at_1_GPa_of_pressure": {"r²SCAN": 0.46, "HSE06": 0.5, "PBEsol": 0.43}, "range_of_the_methods_in_decades": 0.4}}}, "agreement_of_the_methods": "Each of the defect's volumes and slopes has 3 methods. Of the 7 that aren't close to zero, they differ on the sign of 1 (the volume of the saddle), and their range is a median 18% of the largest size.", "series_in_r²SCAN": {"hydrostatic_pressure": {"volume_change_%": [-1.5, 0.0, 1.5], "pressure_GPa": [1.95, 0.0, -2.08], "lowest_form": {"mean_distance_from_Ti_to_its_2_nearest_O_Å": [2.166, 2.173, 2.178]}, "saddle": {"mean_distance_from_Ti_to_its_2_nearest_O_Å": [2.065, 2.075, 2.085]}, "barrier_eV": [0.991, 0.9, 0.812]}, "biaxial_strain_on_(0 0 1)": {"strain_%": [-2.0, -1.0, 0.0, 1.0, 2.0], "stress_GPa": [-6.44, -3.37, 0.0, 3.68, 7.53], "volume_change_per_unit_strain": 1.76, "lowest_form": {"mean_distance_from_Ti_to_its_2_nearest_O_Å": [2.142, 2.157, 2.173, 2.187, 2.2]}, "saddle": {"mean_distance_from_Ti_to_its_2_nearest_O_Å": [2.049, 2.063, 2.075, 2.086, 2.096]}, "barrier_eV": [1.134, 1.018, 0.9, 0.789, 0.689]}, "uniaxial_stress_along_[1 0 0]": {"strain_%": [-1.0, 0.0, 1.0], "stress_GPa": [-2.91, 0.0, 2.94], "volume_change_per_unit_strain": 0.57, "lowest_form": {"mean_distance_from_Ti_to_its_2_nearest_O_Å": [2.17, 2.173, 2.174]}, "saddle": {"mean_distance_from_Ti_to_its_2_nearest_O_Å": [2.075, 2.075, 2.075]}, "barrier_eV": [0.898, 0.9, 0.906]}}, "run_times": ["r²SCAN relaxation and search for lower states of the perfect supercell, in the DFT code (160 atoms): 101 s on 8 vCPUs (AMD EPYC).", "r²SCAN relaxation and search for lower states, in the DFT code (161 atoms): 264 s on 8 vCPUs (AMD EPYC).", "r²SCAN relaxations and searches for lower states under strain of the perfect supercell, in the DFT code, 3 runs (160 atoms): 156 to 574 s each on 8 vCPUs (AMD EPYC).", "r²SCAN relaxations and searches for lower states under strain, in the DFT code (161 atoms): 3,301 s on 8 vCPUs (Intel Xeon).", "r²SCAN saddle search and search for lower states, in the DFT code (161 atoms): 2,386 s on 8 vCPUs (AMD EPYC).", "r²SCAN saddle searches and searches for lower states under strain, in the DFT code (161 atoms): 6,622 s on 8 vCPUs (Intel Xeon).", "HSE06 relaxation and search for lower states of the perfect supercell, in the DFT code (160 atoms): 24 s on one H200.", "HSE06 relaxation and search for lower states, in the DFT code (161 atoms): 1,572 s on 8 vCPUs (Intel Xeon).", "HSE06 saddle search and search for lower states, in the DFT code (161 atoms): 2,716 s on 8 vCPUs (Intel Xeon).", "PBEsol relaxation and search for lower states of the perfect supercell, in the DFT code (160 atoms): 53 s on 8 vCPUs (AMD EPYC).", "PBEsol relaxation and search for lower states, in the DFT code (161 atoms): 167 s on 8 vCPUs (Intel Xeon).", "PBEsol saddle search and search for lower states, in the DFT code (161 atoms): 428 s on 8 vCPUs (Intel Xeon)."]}